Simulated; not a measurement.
{"formula": "Cu2CdO4", "space_group": "I4_1/a", "property": "surface energy and band edges", "of": {"face": "(1 0 1)", "terminations": ["half a plane of O, with O at 0.18 Å and Cd at 0.28 Å beneath it as cut", "half a plane of O, with O at 0.55 Å and O at 1.38 Å beneath it as cut"]}, "method": {"name": "r²SCAN on a slab, with HSE06 for the band edges that are marked so", "program": "dft", "known_error": "We haven't tested such a face's values against measurement."}, "notes": ["The surface stress is rough: in our test on one face of a metal, it went from 0.8 to 1.9 N/m with the mesh and the thickness.", "The cut leaves half of one plane on each side, and a face that ends in a whole plane can have very different values.", "The cut breaks 16.2 Cd–O (2.39 to 2.42 Å) and 6.5 Cu–O (1.83 Å) bonds per nm², for the two new faces together.", "The slab's two sides differ, so its energy and stress are their means, and any pair of numbers is in the order of the terminations.", "The slab is bare and stoichiometric. A learned potential (PET-OMat) chose its cut and starting positions, from which r²SCAN relaxed it, with its middle held. A reconstruction may have been missed.", "The remaining notes are on the crystal's structure and ground state.", "The gap of an oxide of Zn, Cd, In or tetravalent Sn in r²SCAN is often half the real one."], "caution": "Some of these results are doubtful; see the notes after them.", "values": {"mean_surface_energy_J_per_m2": 1.61, "ionisation_energy_eV": null, "electron_affinity_eV": null, "mean_tensile_surface_stress_averaged_over_directions_N_per_m": 0.3, "outer_atoms_move_out_from_slab_middle_A": [{"O": -0.15}, {"O": -0.26}]}, "structure": {"origin_choice": 2, "cell": {"a": 5.648, "c": 9.355}, "sites": [["Cu", "8c", 0, 0, 0], ["Cd", "4b", 0, 0.25, 0.625], ["O", "16f", 0.1422, 0.0284, 0.8251]], "relaxed_in": "r²SCAN", "starting_structure": "a calculated one from the Materials Project", "slab": {"atoms": 140, "thickness_A": 24.2, "surface_cell": {"a": 6.15, "b": 10.08, "gamma": 95.5}}}, "ground_state": {"method": "r²SCAN", "program": "dft", "energy_above_hull_meV_per_atom": 0, "magnetic_order": "none"}, "notes_on_the_results": {"notes": ["Once relaxed, the slab seems to have an electric field inside, which tilts its levels from one face to the other. So its levels are unreliable, and aren't given as values.", "Relaxing forms new Cu–O bonds of 1.82 Å in place of severed ones.", "It moves O atoms by up to 1.9 Å, so the values are of a face that has rearranged, and may no longer end as it was cut.", "The slab has next to no gap, because its faces have states of their own or charge passes between them. Moments or a larger reconstruction could open a gap and lower the energy.", "Another cut of this face, which the learned potential puts about as low or lower, wasn't calculated to the end or failed a check."]}, "run_times": {"this_property": ["The learned potential PET-OMat, first guess at the structure, which DFT may not use (14 atoms): 14 s on 4 vCPUs (AMD EPYC).", "The learned potential PET-OMat, screening and relaxations of candidate slabs, 3 runs (at most 128 atoms): from 58 s (1 face) to 6.7 min (12 faces) on 16 vCPUs (AMD EPYC), summing to 10 min.", "r²SCAN single point, 26 runs: from 16 s (14 atoms, 210 k-points) to 13 min (140 atoms, 54 k-points, cell with vacuum) on 16 vCPUs (AMD EPYC), summing to 88 min.", "r²SCAN single point, 2 runs (14 atoms): 16 s (225 k-points) and 19 s (175 k-points) on 4 vCPUs (AMD EPYC).", "r²SCAN relaxation in a fixed cell, 9 runs (cell with vacuum): from 67 s (70 atoms, 12 k-points, 6 steps) to 7.0 min (140 atoms, 24 k-points, 5 steps) on 16 vCPUs (AMD EPYC), summing to 29 min.", "HSE06 single point with band energies (14 atoms, 5×5×5 k-mesh, bands at 1 k-point): 26 s on 16 vCPUs (AMD EPYC).", "r²SCAN single point with band energies (14 atoms, 5×5×5 k-mesh, bands at 1 k-point): 8 s on 4 vCPUs (AMD EPYC).", "r²SCAN single point with band energies (140 atoms, 54 k-points, bands at 17 k-points, cell with vacuum): 15 min on 16 vCPUs (AMD EPYC).", "HSE06 single point, 3 runs (8 k-points, cell with vacuum): from 6.6 min (70 atoms) to 14 min (84 atoms) on 16 vCPUs (AMD EPYC), summing to 32 min.", "Together these used 47 vCPU-hours.", "These runs were for 6 cuts of its faces together."]}}